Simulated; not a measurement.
{"formula": "CrSiO2", "space_group": "P2/c", "property": "plasma frequency and Fermi velocity", "method": {"name": "r²SCAN+U (U = 1 eV on Cr)", "program": "The DFT code and BoltzTraP2 26.3.1", "known_error": "In our tests on 28 metals, its plasma frequencies missed the measured ones by 13% in the median and were mostly too high, most of all in the magnets Fe and FeSn, at 1.7 and 2.6 times the measured."}, "notes": ["BoltzTraP2 interpolated the bands from 2431 irreducible k-points. The sums over the Fermi surface are at 300 K, without spin–orbit coupling. The plasma frequency is Drude's, unscreened. All electrons are taken to have one mean free path λ, which isn't calculated. Correlations that make electrons heavier are left out.", "These figures depend on the U, and this method can leave a real Mott insulator metallic.", "These are the figures of the magnetic order that is given, and can change much with that order.", "The remaining notes are on the crystal's structure and ground state.", "r²SCAN+U can choose the wrong magnetic order, or give one to a crystal that really has none."], "caution": "The crystal's structure or ground state is in some doubt; see the notes after the results.", "structure": {"cell": {"a": 6.19, "b": 2.861, "c": 5.015, "beta": 105.98}, "sites": [["Cr", "2e", 0, 0.2321, 0.25], ["Si", "2f", 0.5, 0.6565, 0.25], ["O", "4g", 0.1807, 0.2725, 0.6424]], "relaxed_in": "r²SCAN+U (U = 1 eV on Cr)", "starting_structure": "a calculated one from the Alexandria database"}, "values": {"plasma_frequency_eV": 4.73, "rms_fermi_velocity_1e5_m_per_s": 7.68, "resistivity_times_mean_free_path_1e-16_ohm_m2": 18.0, "lowest_plasma_frequency_eV": 1.05, "highest_plasma_frequency_eV": 6.07, "resistivity_times_mean_free_path_along_best_axis_1e-16_ohm_m2": 11.2, "resistivity_times_mean_free_path_along_worst_axis_1e-16_ohm_m2": 320}, "ground_state": {"method": "r²SCAN+U", "program": "dft", "energy_above_hull_meV_per_atom": 615, "magnetic_order": "antiferromagnetic"}, "notes_on_the_results": {"notes": ["The plasma frequency is 6.07 eV along c, 5.40 along b and 1.05 normal to the bc plane, with a root mean square of 4.73. On their own k-mesh, these sums have 0.15 states per eV and atom at the Fermi level.", "The resistivity times λ is 11.2 × 10⁻¹⁶ Ω m² along c, 13.5 along b and 320 normal to the bc plane, with a harmonic mean of 18.0.", "The remaining notes are on the crystal's structure and ground state.", "The crystal's relaxation began in space group R-3m with 4 atoms in the primitive cell, and didn't keep that symmetry.", "The lowest calculated mixture of competing phases rests on the fitted energy of Cr, with which that metal's compounds are usually off by 0.1 eV for each of its atoms, and seldom by over 0.3. Alloys and other metal-rich compounds of Cr are left out in r²SCAN+U, and one of them might lower the mixture.", "The crystal comes out as a metal with its U, which suits insulators: a U favours moments, and an order of charges or orbitals that would open a gap can be missed."]}, "run_times": {"this_property": ["r²SCAN+U single point with band energies, 9 runs (16 atoms, 1,568 k-points, spin-polarised): from 50 s (bands at 130 k-points) to 2.0 min (bands at 811 k-points) on 16 vCPUs (AMD EPYC), summing to 12 min.", "BoltzTraP2, band interpolation and Boltzmann transport, 4 runs (16 atoms, 8 bands): from 8 s (350 irreducible k-points) to 34 s (2,431 irreducible k-points) on 4 vCPUs, summing to 61 s.", "Together these used 3.3 vCPU-hours."]}}